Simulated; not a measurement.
{"formula": "Ta4NbW3", "space_group": "Pmmm", "property": "relaxed structure and formation energy", "method": {"name": "r²SCAN", "program": "dft", "known_error": "On alloys and other crystals with few anions or none in our tests, it missed measured formation enthalpies by 0.05 eV per atom and volumes by 1.5% on average. Its competing phases and elements may have used any of our builds. Put on one zero, their energies agreed within 0.13 meV per atom in nine of ten, but about one magnetic run in fifty ended in another state."}, "notes": ["A learned potential took the relaxation's first steps, and DFT finished it. No distortion of lower symmetry was looked for, except any that an order of spins or orbitals brings, so the crystal may be unstable against one.", "The values with spin–orbit coupling rest on a further run, with no atom moved. All the others leave it out.", "The hull is built from a list of measured and predicted phases of these elements, in the same method. Most of those were relaxed by a learned potential and then loosely by DFT, which in a few left the potential's cell as it was.", "In our tests the cohesive energies of 22 transition metals missed by 0.4 eV per atom on average, and a compound carries its elements' errors in proportion.", "The states at the Fermi level are averaged over about 0.1 eV.", "A label such as Ta1 counts that element's sites, in the structure's order.", "The formation energy is relative to bcc Ta, bcc Nb and bcc W.", "Our list of phases has no other structure of this formula, so none was compared."], "values": {"formation_energy_eV_per_atom": -0.068, "energy_above_hull_meV_per_atom": 15, "cohesive_energy_eV_per_atom": 7.84, "band_gap_eV": 0.0, "states_at_fermi_level_per_eV_per_atom": 0.89, "unenhanced_sommerfeld_coefficient_mJ_per_K2_per_mol_of_atoms": 2.1, "density_g_per_cm3": 16.63, "volume_Å3_per_atom": 17.07, "magnetic_order": "none", "formation_energy_with_spin_orbit_eV_per_atom": -0.065, "band_gap_with_spin_orbit_eV": 0.0, "states_at_fermi_level_with_spin_orbit_per_eV_per_atom": 0.89, "dimensions_of_bonding": 3, "is_polar": false, "nearest_neighbours_Å": {"Ta–W": 2.77, "Ta–Nb": 2.81}, "neighbours": {"Ta1": "4 Nb at 2.81 Å, 4 W at 2.82 Å and 6 Ta (2 at 3.24 and 4 at 3.29 Å)", "Ta2": "8 W at 2.81 Å and 6 Ta (4 at 3.21 and 2 at 3.24 Å)", "Ta3": "6 W (2 at 2.77 and 4 at 2.81 Å), 2 Nb at 2.86 Å and 6 Ta (2 at 3.21, 2 at 3.24 and 2 at 3.29 Å)", "Nb": "8 Ta (4 at 2.81 and 4 at 2.86 Å), 2 Nb at 3.24 Å and 4 W at 3.25 Å", "W1": "8 Ta (4 at 2.77 and 4 at 2.81 Å) and 6 W at 3.24 Å", "W2": "8 Ta (6 at 2.81 and 2 at 2.82 Å), 4 W at 3.24 Å and 2 Nb at 3.25 Å"}, "lowest_mixture_of_other_formulas": [{"formula": "TaW", "space_group": "Imma", "share_of_atoms": 0.5, "formation_energy_eV_per_atom": -0.107, "structure_is_from": "OQMD"}, {"formula": "Ta2W", "space_group": "I4/mmm", "share_of_atoms": 0.375, "formation_energy_eV_per_atom": -0.079, "structure_is_from": "Alexandria"}, {"formula": "Nb", "share_of_atoms": 0.125}], "energy_above_that_mixture_meV_per_atom": 15}, "structure": {"cell": {"a": 3.239, "b": 4.586, "c": 9.196}, "sites": [["Ta", "1a", 0, 0, 0], ["Ta", "1c", 0, 0, 0.5], ["Ta", "2r", 0, 0.5, 0.2561], ["Nb", "1f", 0.5, 0.5, 0], ["W", "1h", 0.5, 0.5, 0.5], ["W", "2s", 0.5, 0, 0.2505]], "relaxed_in": "r²SCAN", "before_relaxation": {"source": "a calculated one from the Alexandria database", "space_group": "Pmmm", "cell": {"a": 3.26, "b": 4.604, "c": 9.219}, "sites": [["Ta", "1a", 0, 0, 0], ["Ta", "1c", 0, 0, 0.5], ["Ta", "2r", 0, 0.5, 0.2552], ["Nb", "1f", 0.5, 0.5, 0], ["W", "1h", 0.5, 0.5, 0.5], ["W", "2s", 0.5, 0, 0.2506]]}}, "notes_on_the_results": {"notes": ["The relaxed crystal is itself among the listed phases, one from Alexandria.", "No lower state came from starting with parallel or opposed spins."]}, "run_times": {"relaxation_and_ground_state": ["The learned potential PET-MAD, first guess at the structure, which DFT may not use (8 atoms): 11 s on 4 vCPUs (AMD EPYC).", "r²SCAN single point, 18 runs (8 atoms): from 10 s (288 k-points, light settings) to 28 s (240 k-points, spin-polarised, light settings) on 4 vCPUs (AMD EPYC), summing to 5.2 min.", "r²SCAN single point, 5 runs (16 atoms, spin-polarised, light settings): from 11 s (112 k-points) to 13 s (135 k-points) on 16 vCPUs (AMD EPYC), summing to 60 s.", "r²SCAN relaxation (8 atoms, 288 k-points, 5 steps): 10 s on 16 vCPUs (AMD EPYC).", "r²SCAN single point with band energies (8 atoms, 324 k-points, bands at 269 k-points): 9 s on 16 vCPUs (AMD EPYC).", "r²SCAN single point with density of states (8 atoms, 180 k-points, 1,440-point k-mesh for the density of states): 11 s on 16 vCPUs (AMD EPYC).", "r²SCAN+SOC single point with density of states (8 atoms, 180 k-points, 1,440-point k-mesh for the density of states): 28 s on 16 vCPUs (AMD EPYC).", "Together these used 53 vCPU-minutes."]}}